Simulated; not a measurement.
{"formula": "LaAlSn2", "space_group": "P4/mmm", "property": "Bader charges", "method": {"name": "r²SCAN, with Bader's analysis of the density", "program": "our DFT code", "known_error": "In our tests on over 100 crystals, our DFT code's and VASP's mean charges of an element differed by 0.01 e in the median, and by about 0.3 e at most, in perchlorates, where our DFT code's match a calculation with all the electrons."}, "notes": ["A Bader charge is not an oxidation state: in a salt it's usually smaller, and in an alloy it also counts how the atoms share the space.", "Our own script averages the atoms' charges, and gives any maximum of the density on a bond between two like atoms of a non-metal or metalloid to those atoms.", "Electrons between the atoms, as in an electride, count as an atom's unless the density has a maximum there.", "The values leave out spin–orbit coupling."], "values": {"mean_charges_e": {"La": 1.25, "Al": -0.08, "Sn": -0.59}, "mean_basin_volumes_Å3": {"La": 22.7, "Al": 22.3, "Sn": 29.1}}, "structure": {"cell": {"a": 4.687, "c": 4.7}, "sites": [["La", "1a", 0, 0, 0], ["Al", "1c", 0.5, 0.5, 0], ["Sn", "2e", 0, 0.5, 0.5]], "relaxed_in": "r²SCAN", "starting_structure": "a calculated one from the Alexandria database"}, "ground_state": {"method": "r²SCAN", "program": "our DFT code", "energy_above_hull_meV_per_atom": 77, "magnetic_order": "none"}, "run_times": {"this_property": ["Our DFT code, r²SCAN single point with Bader charges (4 atoms, 2,016 k-points): 18 s on 4 vCPUs (AMD EPYC)."]}}